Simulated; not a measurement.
{"formula": "KSc5Po8", "space_group": "C2/m", "property": "relaxed structure and formation energy", "method": {"name": "r²SCAN+rVV10", "program": "our DFT code", "known_error": "On compounds with a large volume per atom in our tests, it missed measured formation enthalpies by 0.06 eV per atom and volumes by 1.7% on average."}, "notes": ["A learned potential took the relaxation's first steps, and DFT finished it. No distortion of lower symmetry was looked for, except any that an order of spins or orbitals brings, so the crystal may be unstable against one.", "The values with spin–orbit coupling rest on a further run, with no atom moved. All the others leave it out. In our tests on six compounds, our DFT code and VASP differed by 0.01 eV per atom on average in the coupling's effect on the formation energy. The states at the Fermi level that it has with the coupling are averaged over about 0.1 eV.", "The hull is built from a list of measured and predicted phases of these elements, in the same method. Most of those were relaxed by a learned potential and then loosely by DFT, which in a few left the potential's cell as it was.", "In our tests the cohesive energies of 22 transition metals missed by 0.4 eV per atom on average, and a compound carries its elements' errors in proportion.", "Without spin–orbit coupling, which lowers free atoms of Tl, Pb, Bi and Po, the cohesive energy is too high.", "The density takes Po's mass number as 209.", "A label such as Sc1 counts that element's sites, in the structure's order.", "Our list of phases has no other structure of this formula, so none was compared.", "Nearly all the compounds of Po from which the hull is built are copies of like elements' compounds, so a missing competing phase is likelier than usual.", "Polonium has no stable isotope, so this crystal is radioactive.", "Without spin–orbit coupling, the gap in r²SCAN+rVV10 of a compound of Pb, Bi or Po can be far wider than the real one, as it is in PbTe and Bi₂Te₃.", "With spin–orbit coupling a gap in r²SCAN+rVV10 is usually too narrow, so it needn't be nearer the real one than the gap without."], "caution": "Some of these results are doubtful; see the notes after them.", "values": {"formation_energy_eV_per_atom": -1.139, "energy_above_hull_meV_per_atom": 2, "cohesive_energy_eV_per_atom": 4.11, "band_gap_eV": 0.32, "gap_is_direct": false, "least_direct_gap_eV": 0.5, "density_g_per_cm3": 6.87, "volume_Å3_per_atom": 33.44, "magnetic_order": "none", "formation_energy_with_spin_orbit_eV_per_atom": -1.031, "band_gap_with_spin_orbit_eV": 0.0, "states_at_fermi_level_with_spin_orbit_per_eV_per_atom": 0.14, "dimensions_of_bonding": 3, "is_polar": false, "nearest_neighbours_Å": {"Sc–Po": 2.93, "K–Po": 3.9}, "neighbours": {"K": "10 Po (4 at 3.90 and 6 at 4.13 Å) and 2 K at 4.24 Å [cuboctahedron]", "Sc1 and Sc3": "6 Po at 2.93 to 3.08 Å [octahedron, angles 86 to 96°]", "Sc2": "6 Po at 2.95 to 3.12 Å [octahedron, angles 83 to 96°]", "Po1": "4 Sc (3 at 2.98 and 1 at 3.01 Å), 9 Po at 4.08 to 4.24 Å and 1 K at 4.13 Å", "Po2": "5 Sc (1 at 3.04, 2 at 3.08 and 2 at 3.12 Å) [distorted square pyramid]", "Po3": "3 Sc (1 at 2.93 and 2 at 2.96 Å), 3 Po (1 at 3.99 and 2 at 4.08 Å) and 2 K at 4.13 Å", "Po4": "3 Sc (2 at 2.95 and 1 at 3.02 Å) and 2 K at 3.90 Å"}, "shortest_distances_of_other_pairs_Å": {"Sc–Sc": 3.7}, "lowest_mixture_of_other_formulas": [{"formula": "Sc2Po3", "space_group": "P-1", "share_of_atoms": 0.714, "formation_energy_eV_per_atom": -1.115, "structure_is_by_analogy": true}, {"formula": "KScPo2", "space_group": "R-3m", "share_of_atoms": 0.286, "formation_energy_eV_per_atom": -1.206, "structure_is_by_analogy": true}], "energy_above_that_mixture_meV_per_atom": 2}, "structure": {"cell": {"a": 21.873, "b": 4.242, "c": 10.416, "beta": 104.37}, "sites": [["K", "2a", 0, 0, 0], ["Sc", "2d", 0, 0.5, 0.5], ["Sc", "4i", 0.1541, 0, 0.4792], ["Sc", "4i", 0.2059, 0, 0.8457], ["Po", "4i", 0.0738, 0, 0.6717], ["Po", "4i", 0.2611, 0, 0.3411], ["Po", "4i", 0.3379, 0, -0.0005], ["Po", "4i", 0.4166, 0, 0.692]], "relaxed_in": "r²SCAN+rVV10", "before_relaxation": {"source": "a guess, made by putting other elements into another crystal's structure, with its cell estimated from like compounds, by learned potentials and a fit to DFT's volumes", "space_group": "C2/m", "cell": {"a": 22.018, "b": 4.281, "c": 10.566, "beta": 104.52}, "sites": [["K", "2a", 0, 0, 0], ["Sc", "2d", 0, 0.5, 0.5], ["Sc", "4i", 0.1544, 0, 0.4781], ["Sc", "4i", 0.2066, 0, 0.8444], ["Po", "4i", 0.0743, 0, 0.6671], ["Po", "4i", 0.2617, 0, 0.3429], ["Po", "4i", 0.3366, 0, 0.0042], ["Po", "4i", 0.4166, 0, 0.6884]]}}, "notes_on_the_results": {"notes": ["With a gap as narrow as this crystal's, r²SCAN+rVV10 can put the wrong valley lowest, as it does in Ge.", "The formation energy is relative to bcc K, hcp Sc (ferromagnetic in r²SCAN+rVV10, unlike the real metal; the moments lower that metal by about 40 meV per Sc atom) and simple cubic Po.", "The relaxed crystal is itself among the listed phases, one built by analogy with a form of RbSc₅Te₈.", "No moments survive from a start with parallel spins.", "The band gap is indirect, from Γ to the zone-boundary point k = (1, 0, 0). At their nearest, the two edges' k-points lie 0.30 Å⁻¹ apart. The least direct gap lies at a point near k = (0.17, 0, 0). Here k is in the reciprocal axes of the conventional cell.", "With spin–orbit coupling it has no gap, as the valence and conduction bands overlap by at least 0.19 eV."]}, "run_times": {"relaxation_and_ground_state": ["The learned potential PET-MAD, first guess at the structure, which DFT may not use (14 atoms): 7 s on 4 vCPUs (AMD EPYC).", "Our DFT code, r²SCAN+rVV10 single point, 4 runs (14 atoms, 24 k-points): from 42 s (light settings) to 2.9 min (spin-polarised) on 4 vCPUs (Intel Xeon), summing to 6.0 min.", "Our DFT code, r²SCAN+rVV10 single point (14 atoms, 120 k-points): 29 s on 16 vCPUs (Intel Xeon).", "Our DFT code, r²SCAN+rVV10 relaxation, 2 runs (14 atoms): 26 s (96 k-points, 2 steps) and 6.7 min (60 k-points, 15 steps) on 16 vCPUs.", "Our DFT code, r²SCAN+rVV10 single point with band energies, 3 runs (14 atoms, 60 k-points): from 14 s (bands at 32 k-points) to 93 s (bands at 93 k-points) on 16 vCPUs, summing to 2.3 min.", "Our DFT code, r²SCAN+rVV10+SOC single point with band energies (14 atoms, 24 k-points, bands at 12 k-points): 4.1 min on 16 vCPUs (Intel Xeon).", "Our DFT code, r²SCAN+rVV10+SOC single point with density of states (14 atoms, 60 k-points, 480-point k-mesh for the density of states): 17 min on 16 vCPUs (Intel Xeon).", "Together these used 8.7 vCPU-hours."]}}